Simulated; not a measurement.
{"formula": "Y(CN2)F", "space_group": "P2_1/m", "property": "doping limits", "method": {"name": "r²SCAN supercells of the charged native defects, at one k-point, corrected for their size, and set against HSE06's band edges", "program": "VASP 6.6.1, with our DFT code for the band edges and the permittivity, and pydefect 0.10.1 for the correction", "known_error": "Where two crystals' limits differed by 0.75 eV or more, the one with the lower value had reached the higher measured carrier density in 26 of 26 p-type pairs, mostly against three oxides, and 36 of 47 n-type ones, and in wide gaps the limits can be too hopeful by 0.7 eV or more."}, "notes": ["The limits are from vacancies of Y, C, N and F; the vacancy of a whole CN₂ ion; interstitial Y, C, N and F; the antisites F on N, F on Y, F on C, N on Y, N on C, Y on F, Y on N, C on F, N on F and C on N. Net charges are in brackets, with any spin. With its electrons paired, each is taken at its usual charges, or, if it has none, at growing charges of both signs, up to one that is too great for it, and beyond 4 only as far as its ions' full charges lead. Unpaired electrons are tried where one of those states has a level for them. A listed state needn't be the defect's stable one anywhere in the gap, and at a high charge may include carriers that the host traps beside it. No molecular ion was calculated as an interstitial. The supercell has 80 atoms, and its images lie 10.5 Å apart. There, at one mean-value k-point, away from Γ, VASP relaxed 144 defect structures with PBEsol, and then, with r²SCAN, each defect's best at each charge that it held. A relaxation stops, often at its first step in the second functional, once it is predicted to gain under 4 meV more in the first or 8 meV in the second, and that gain is counted. One that runs out of steps may have up to 50 meV left. The size correction (after Kumagai and Oba) uses a static permittivity of 8.2 to 13.9 by axis.", "A limit is the Fermi level at which the first of these native defects costs nothing, and says nothing of whether a dopant dissolves or is shallow. The growth may be as rich in F as the element is at 0 K, and isn't limited by the hot gas.", "The remaining notes are on the crystal's structure and ground state.", "The gap in r²SCAN is typically 20 to 30% too narrow, by our tests."], "caution": "Some of these results are doubtful; see the notes after them.", "values": {"host_band_gap_eV": 4.56, "p_type_limit_above_valence_band_eV": 2.1, "n_type_limit_below_conduction_band_eV": 0.42, "growth_for_these_limits": "the one that needs the least gas"}, "structure": {"cell": {"a": 5.421, "b": 3.504, "c": 6.452, "beta": 97.38}, "sites": [["Y", "2e", 0.1443, 0.25, 0.2687], ["C", "2e", 0.3517, 0.25, 0.8318], ["N", "2e", 0.1381, 0.25, 0.8803], ["N", "2e", 0.5595, 0.25, 0.7831], ["F", "2e", 0.8346, 0.25, 0.4867]], "relaxed_in": "r²SCAN", "starting_structure": "a calculated one from the Alexandria database"}, "ground_state": {"method": "r²SCAN", "program": "our DFT code", "energy_above_hull_meV_per_atom": 12, "magnetic_order": "none"}, "notes_on_the_results": {"notes": ["Aligned by the mean electrostatic potential, HSE06's valence-band top lies 0.49 eV below r²SCAN's, and its conduction-band bottom 0.32 eV above r²SCAN's, whose gap is 3.75 eV with the supercell's settings. The chemical potentials are bounded by the crystal's competing phases, calculated in our DFT code with r²SCAN at 0 K, and by N₂ at 1000 K and 1 bar, with free energies from CODATA and the NIST-JANAF tables. Any lower form of its own formula is ignored. These energies put the crystal 12 meV per atom above its competing phases of other formulas, which is within the functional's error, so it is taken as level with them, which narrows the chemical potentials' range or fixes them.", "p-type limit: 2.10 eV, counted from the valence-band top into the gap. With the Fermi level there, the F vacancy (+) costs nothing. This is with chemical potentials, counted from the elements at 0 K, of −3.31 eV for Y, 0.00 eV for C, −0.61 eV for N and −4.88 eV for F, in equilibrium with elemental C, solid YF₃ from the Materials Project, solid Y₂(CN₂)₃ (structure by analogy) and solid YN from the Materials Project. By these energies the crystal can't form from N₂ at 1000 K and 1 bar (−1.03 eV for N), so the growth that needs the least of that gas is taken, whether or not it is the best. For p-type doping it is usually the worst. The limit depends on how stable solid Y₂(CN₂)₃ really is, for which only a predicted structure was used.", "In that growth, with the Fermi level at the valence-band top, the formation energies, in the order in which the donors would pin it, are −2.10 eV for the F vacancy (+), −3.26 eV for the CN₂ vacancy (2+), −3.02 eV for interstitial Y (3+), −3.20 eV for Y on F (4+), −0.68 eV for the N vacancy (+), −1.61 eV for Y on N (3+, spin 1/2), −1.46 eV for Y on F (3+, spin 1/2), −0.24 eV for the CN₂ vacancy (+, spin 1/2), −0.10 eV for interstitial C (4+), 0.38 eV for C on F (3+), 1.02 eV for interstitial C (3+, spin 1/2), 0.87 eV for Y on N (2+), 0.91 eV for Y on F (2+), 0.54 eV for N on C (+), 1.35 eV for C on F (2+, spin 1/2), 2.28 eV for interstitial N (3+), 2.44 eV for interstitial N (2+, spin 1/2), 6.85 eV for F on C (3+, spin 1), 2.77 eV for C on F (+, spin 1), 3.81 eV for interstitial N (+), 10.33 eV for N on Y (2+), 5.97 eV for interstitial F (+), 10.17 eV for N on Y (+, spin 1/2) and 12.23 eV for F on C (+). Where a defect costs more at a greater charge, by these energies it never takes that charge with the Fermi level in the gap. For F on N (2+), a lower form of F on C (+), Y on N (4+) and C on F (5+) there is only a rough estimate from PBEsol, by which each would pin the Fermi level later. Around the F vacancy (+), its 3 nearest Y (at first 2.32 to 2.35 Å away) move about 0.15 Å outwards, its 2 nearest F (at first 2.50 Å away) move about 0.5 Å inwards, its nearest N (at first 2.57 Å away) moves about 0.25 Å inwards, and its 2 nearest C (at first 2.79 Å away) move by under 0.05 Å on average.", "n-type limit: 0.42 eV, counted from the conduction-band bottom into the gap. With the Fermi level there, the Y vacancy (3−) costs nothing. This is in the same growth. The limit depends on how stable solid Y₂(CN₂)₃ really is, for which only a predicted structure was used.", "In that growth, with the Fermi level at the conduction-band bottom, the formation energies, in the order in which the acceptors would pin it, are −1.26 eV for the Y vacancy (3−), −0.75 eV for N on F (2−), −0.81 eV for the C vacancy (4−), 0.33 eV for the C vacancy (3−, spin 1/2), 0.76 eV for interstitial N (3−), 0.35 eV for C on N (−), 0.39 eV for interstitial F (−), 2.68 eV for F on C (5−), 1.82 eV for C on F (3−), 3.22 eV for F on C (4−, spin 1/2), 3.31 eV for N on Y (4−), 1.88 eV for interstitial N (2−, spin 1/2), 1.07 eV for N on F (−, spin 1/2), 3.50 eV for N on Y (3−, spin 1/2), 3.92 eV for F on Y (3−, spin 1/2), 3.97 eV for F on C (3−), 1.39 eV for the F vacancy (−), 2.79 eV for C on F (2−, spin 1/2), 5.70 eV for Y on F (4−), 5.09 eV for Y on F (3−, spin 1/2), 1.81 eV for interstitial N (−), 8.41 eV for Y on N (4−), 4.95 eV for Y on F (2−), 5.33 eV for F on C (2−, spin 1/2), 8.12 eV for Y on N (3−, spin 1/2), 2.73 eV for the N vacancy (−), 5.78 eV for N on Y (2−), 5.92 eV for F on Y (2−), 3.51 eV for C on F (−), 8.02 eV for Y on N (2−), 5.59 eV for Y on F (−, spin 1/2), 7.97 eV for F on C (−), 8.73 eV for Y on N (−, spin 1/2) and 9.17 eV for N on Y (−, spin 1/2). Where a defect costs more at a greater charge, by these energies it never takes that charge with the Fermi level in the gap. For the N vacancy (3−), a lower form of interstitial N (3−), F on Y (4−), a lower form of F on C (5−), a lower form of N on Y (2−), a lower form of Y on F (4−) and a lower form of Y on N (2−) there is only a rough estimate from PBEsol, by which each would pin the Fermi level later. Around the Y vacancy (3−), its 3 nearest F (at first 2.32 to 2.35 Å away) move about 0.2 Å outwards, and its 5 nearest N (at first 2.43 to 2.50 Å away) move about 0.25 Å outwards.", "HSE06 often falls short in a gap this wide. DD-RSH-CAM, a hybrid whose exact exchange follows the crystal's screening in r²SCAN, puts the band edges 5.7 eV apart, by our DFT code and without spin–orbit coupling. With its edges in place of HSE06's, the same defects would give a p-type limit of 2.76 eV and an n-type limit of 0.94 eV. In our tests on four oxides and nitrides, published n-type limits lay within about 0.2 eV of DD-RSH-CAM's, and three p-type ones between the two hybrids'.", "The N vacancy (3+), the N vacancy (2+), F on Y (2+), F on Y (+), N on Y (4+), N on Y (3+), Y on N (6+) and Y on N (5+) are left out, since each doesn't hold that charge here, and takes electrons from the valence band or from distant atoms. N on Y (6−), N on Y (5−) and Y on F (5−) are left out, since each doesn't hold that charge here, and gives electrons to the conduction band or to distant atoms. Whether a defect holds a charge was tested only in PBEsol or r²SCAN, so a state that is left out might be held with the Fermi level between r²SCAN's band edge and HSE06's. One of the runs for each of F on C (3+, spin 1) and N on Y (6−) gave no usable energy, so a cheaper form may have been missed. A hole or an electron in a wide orbital that is made of a band's own states is taken to move with that band's edge from r²SCAN to HSE06. The formation energies above include that change, which is 0.98 eV for interstitial F (+) and 0.98 eV for F on C (+)."]}, "run_times": {"this_property": ["Our DFT code, r²SCAN single point (10 atoms, 80 k-points): 6 s on 4 vCPUs (Intel Xeon).", "Our DFT code, HSE06 single point with band energies (10 atoms, 48 k-points, bands at 1 k-point): 19 s on 16 vCPUs (AMD EPYC).", "Our DFT code, r²SCAN single point with band energies (10 atoms, 160 k-points, bands at 4 k-points): 9 s on 4 vCPUs (Intel Xeon).", "Our DFT code, r²SCAN DFPT Γ-point phonons, permittivity and Born charges with their ground state (10 atoms, 80 k-points, further k-points of its own for the field's response): 14 s on 16 vCPUs (AMD EPYC).", "pydefect, finite-size charge corrections, 202 runs: 1 to 5 s each on 4 vCPUs, summing to 7.9 min.", "Our DFT code, r²SCAN DFPT permittivity and Born charges with their ground state (10 atoms, 80 k-points, further k-points of its own for the field's response): 7 s on 16 vCPUs (AMD EPYC).", "Our DFT code, RPA@r²SCAN dielectric matrix at one q-point with its ground state (10 atoms, 4 k-points, 1,091 empty bands, 150 eV screening cutoff): 18 s on 16 vCPUs (Intel Xeon).", "Our DFT code, DD-RSH-CAM single point (10 atoms, 48 k-points): 28 s on 16 vCPUs (Intel Xeon).", "Our DFT code, DD-RSH-CAM's screened stand-in single point with band energies (10 atoms, 48 k-points, bands at 1 k-point): 16 s on 16 vCPUs (AMD EPYC).", "Its runs, timed or not, include those on the perfect crystal, and any on an element, but not those behind its hull of competing phases."]}}